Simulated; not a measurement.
{"material": "CuZn(110) on Nb₂O₅(100) (B-type pentoxide structure)", "family": "metal films on oxides and halides", "design": {"metal": "CuZn(110)", "substrate": "Nb2O5(100)"}, "interface": "CuZn(110) on Nb₂O₅(100) (B-type pentoxide structure)", "metal_structure": "caesium chloride", "model": "A clean film on a clean face, at 0 K. It is strained to a common cell with at least six of its atoms to a layer, and never to a smaller one or a multiple of that, even where the two lattices match, so it usually meets the face at many different sites. The work of adhesion is the work to part them, or twice the metal's surface energy if that is less. The contact angle follows from it by the Young–Dupré equation.", "method": "r²SCAN+rVV10 with PAW at 450 eV, in the DFT code. The learned potential PET-MAD searched for the face's reconstruction and the film's placing, and DFT relaxed the lowest that it found, with the ceramic's lower half held and the film's outer layers rigid. There is no dipole correction. Each material's crystal and surface energy, and an insulator's band edges, were calculated once beforehand, and aren't among this design's timed runs.", "check_against_measurements": {"summary": "The work of adhesion was compared with published wetting, mostly read at second hand (Harding 1970, Ogino 1973, Li 1992, Gladkikh 2015, and others). Nearly all is of liquid drops, whose works were divided by 0.78, the median ratio of the liquids' measured tensions to the calculated surface energies. On 46 pairs, changes were 0.73 J/m² off, against 0.84 for predicting none, but changes of substrate alone were no better than predicting none, and Fe, Co and Ni on silica came out about 1 J/m² too low. So the least change is supported only for a change of metal. A single contact angle, fitted to all pairs, does better, at 0.60. Pairs that reacted in the laboratory were left out, though some are allowed here, such as Ti on MgO. The angle was not scored, and the height and the barrier are unchecked. Three pairs that were found later, on Y₂O₃ and BaTiO₃, were missed by 0.4 to 0.6 J/m², and leave those figures nearly as they are. Only 16 of the listed crystals were compared, so the rest are unchecked, as are films of Sb, Bi and compounds.", "properties": {"work of adhesion": {"bar": "missed, with an error in a change of 0.73 J/m² where at most 0.45 was allowed, and 73% of signs right where 80% were needed", "least_change_taken_as_resolved": "0.8 J/m²"}}, "failed": {"a work of adhesion's change between two substrates": "an error in a change of 0.68 J/m², against a bar of 0.45 and 0.60 for predicting no change"}}, "warnings": ["A barrier below about 1 eV may be no barrier at all, since r²SCAN's Fermi level stops near its own conduction edge, which lies up to 0.8 eV below HSE06's.", "There is no Hubbard U, and no spin unless the metal is a magnet, so electrons that pass to the oxide's cations are poorly described.", "The film is perfectly ordered, and none of its elements is let gather at a face. Its contact angle is only formal."], "work_of_adhesion_J_per_m2": 0.65, "work_to_part_J_per_m2": 0.65, "work_to_part_before_sides_relax_J_per_m2": 0.94, "work_to_part_by_PET_MAD_J_per_m2": 0.54, "given_back_as_sides_relax_J_per_m2": {"film": 0.13, "ceramic": 0.16}, "contact_angle_degrees": 127, "metal_surface_energy_J_per_m2": 1.61, "ceramic_surface_energy_mean_of_both_faces_J_per_m2": 1.17, "first_layer_above_highest_ceramic_atom_angstrom": 2.15, "first_layer_to_nearest_ceramic_atom": {"Cu–O": {"least_angstrom": 2.01, "mean_angstrom": 2.69, "film_atoms": 7, "film_atoms_near_the_least": 3, "near_means_within_angstrom": 0.35}, "Cu–Nb": {"least_angstrom": 3.21, "mean_angstrom": 3.36, "film_atoms": 7, "film_atoms_near_the_least": 7, "near_means_within_angstrom": 0.35}, "Zn–O": {"least_angstrom": 2.04, "mean_angstrom": 2.68, "film_atoms": 7, "film_atoms_near_the_least": 3, "near_means_within_angstrom": 0.35}, "Zn–Nb": {"least_angstrom": 3.2, "mean_angstrom": 3.37, "film_atoms": 7, "film_atoms_near_the_least": 6, "near_means_within_angstrom": 0.35}}, "in_the_top_angstrom_of_a_cell_of_the_bare_face": "4 O and 2 Nb", "area_angstrom2": 81.0, "film_principal_strains": [0.0377, -0.0661], "angle_as_laid_between_film_shortest_in_plane_bond_and_face_shortest_repeat_degrees": 0.0, "k_mesh": [5, 2, 1], "electron_barrier_with_HSE06_edges_eV": 0.37, "ceramic_HSE06_gap_on_its_mesh_eV": 4.18, "barrier_range_over_the_middle_atoms_eV": 0.12, "barrier_definition": "The bulk's HSE06 conduction edge, lined up on the electrostatic potential at the slab's middle atoms, less the slab's r²SCAN+rVV10 Fermi level. The range is the span of those atoms' line-ups. That span is between single sites of a thin, relaxed slab, and isn't the mean's error. In 173 test designs the innermost atoms alone moved the mean by at most about 0.25 eV.", "bulk_HSE06_and_r2SCAN_edges_seconds_on_16_CPUs": 34, "crystals": ["Nb₂O₅ is indexed in C2/c, with a = 12.775 Å, b = 4.868 Å, c = 5.549 Å, β = 105.1°, as DFT relaxed it. It started from the Crystallography Open Database's entry 1528678, which PET-MAD relaxed first.", "CuZn is indexed in Pm-3m, with a = 2.906 Å, as DFT relaxed it. It started from the Crystallography Open Database's entry 9008814, which PET-MAD relaxed first."], "structure_relaxed_by_PET_MAD": {"cell_angstrom": [[4.868, 0.0, 0.0], [0.0, 16.646, 0.0], [0.0, 0.0, 30.928]], "elements": ["O", "O", "O", "O", "O", "O", "Nb", "Nb", "Nb", "Nb", "Nb", "Nb", "O", "O", "O", "O", "O", "O", "O", "O", "O", "O", "O", "O", "O", "O", "O", "O", "O", "O", "Nb", "Nb", "Nb", "Nb", "Nb", "Nb", "O", "O", "O", "O", "O", "O", "O", "O", "O", "O", "O", "O", "Nb", "Nb", "Nb", "Nb", "Nb", "Nb", "O", "O", "O", "O", "O", "O", "O", "O", "O", "O", "O", "O", "O", "O", "O", "O", "O", "O", "Nb", "Nb", "Nb", "Nb", "Nb", "Nb", "O", "O", "O", "O", "O", "O", "Zn", "Zn", "Zn", "Zn", "Zn", "Zn", "Zn", "Cu", "Cu", "Cu", "Cu", "Cu", "Cu", "Cu", "Zn", "Zn", "Zn", "Zn", "Zn", "Zn", "Zn", "Cu", "Cu", "Cu", "Cu", "Cu", "Cu", "Cu", "Zn", "Zn", "Zn", "Zn", "Zn", "Zn", "Zn", "Cu", "Cu", "Cu", "Cu", "Cu", "Cu", "Cu", "Zn", "Zn", "Zn", "Zn", "Zn", "Zn", "Zn", "Cu", "Cu", "Cu", "Cu", "Cu", "Cu", "Cu"], "positions_angstrom": [[4.707, 3.456, 5.5], [4.707, 9.005, 5.5], [4.707, 14.554, 5.5], [0.163, 0.683, 5.501], [0.163, 6.231, 5.501], [0.163, 11.78, 5.501], [1.08, 4.612, 6.29], [1.08, 10.16, 6.29], [1.08, 15.709, 6.29], [3.786, 1.837, 6.291], [3.786, 7.386, 6.291], [3.786, 12.934, 6.291], [2.322, 3.198, 6.31], [2.322, 8.746, 6.31], [2.322, 14.295, 6.31], [2.548, 0.423, 6.31], [2.548, 5.971, 6.31], [2.548, 11.52, 6.31], [4.365, 1.952, 8.089], [4.365, 7.501, 8.089], [4.365, 13.049, 8.089], [0.503, 4.726, 8.088], [0.503, 10.275, 8.088], [0.503, 15.823, 8.088], [2.157, 1.088, 9.42], [2.157, 6.636, 9.42], [2.157, 12.185, 9.42], [2.711, 3.862, 9.42], [2.711, 9.411, 9.42], [2.711, 14.96, 9.42], [3.686, 2.398, 9.815], [3.686, 7.946, 9.815], [3.686, 13.495, 9.815], [1.182, 5.172, 9.814], [1.182, 10.72, 9.814], [1.182, 16.269, 9.814], [4.518, 0.518, 10.628], [4.518, 6.066, 10.628], [4.518, 11.615, 10.628], [0.35, 3.292, 10.628], [0.35, 8.84, 10.628], [0.35, 14.389, 10.628], [2.782, 2.227, 11.742], [2.775, 7.779, 11.75], [2.779, 13.328, 11.759], [2.088, 5.006, 11.743], [2.088, 10.56, 11.76], [2.087, 16.101, 11.749], [3.64, 0.332, 12.484], [3.638, 5.88, 12.492], [3.633, 11.44, 12.514], [1.229, 3.105, 12.482], [1.227, 8.658, 12.494], [1.23, 14.21, 12.505], [4.588, 4.424, 12.95], [4.584, 9.979, 12.953], [4.587, 15.522, 12.954], [0.283, 1.65, 12.95], [0.273, 7.204, 12.95], [0.281, 12.752, 12.959], [1.944, 3.571, 14.273], [1.9, 9.095, 14.315], [1.918, 14.651, 14.324], [2.933, 0.796, 14.277], [2.933, 6.321, 14.297], [2.976, 11.878, 14.356], [0.21, 5.261, 15.985], [0.188, 10.781, 16.035], [0.19, 16.349, 15.963], [4.686, 2.492, 15.953], [4.637, 8.013, 16.003], [4.729, 13.546, 16.049], [1.325, 3.708, 15.991], [1.28, 9.206, 16.038], [1.332, 14.81, 16.058], [3.572, 0.945, 15.989], [3.533, 6.44, 16.027], [3.563, 12.016, 16.092], [2.22, 2.093, 16.869], [2.178, 7.57, 16.91], [2.281, 13.244, 16.955], [2.681, 4.81, 16.885], [2.638, 10.346, 16.929], [2.662, 16.02, 16.912], [4.328, 6.833, 19.224], [5.353, 4.399, 19.217], [7.753, 9.427, 18.846], [4.754, 13.997, 19.133], [6.118, 11.565, 19.056], [3.228, 16.205, 18.908], [6.738, 18.745, 18.882], [6.736, 7.126, 18.938], [2.948, 4.625, 18.909], [5.252, 9.234, 19.312], [7.174, 13.804, 19.047], [3.774, 11.676, 19.363], [5.63, 16.36, 19.229], [4.33, 18.588, 19.25], [5.694, 7.908, 21.308], [7.01, 5.639, 21.076], [4.354, 10.345, 21.351], [6.368, 15.086, 21.222], [2.882, 12.784, 21.314], [4.941, 17.469, 21.354], [3.5, 19.925, 21.148], [4.56, 5.546, 21.373], [5.957, 19.796, 21.28], [3.235, 8.04, 21.113], [5.324, 12.72, 21.286], [6.794, 10.333, 21.167], [3.905, 15.137, 21.226], [7.368, 17.496, 21.004], [4.199, 6.93, 23.373], [5.59, 4.552, 23.373], [7.676, 9.308, 23.373], [4.894, 14.064, 23.373], [6.285, 11.686, 23.373], [3.504, 16.442, 23.373], [6.981, 18.82, 23.373], [6.633, 6.93, 23.373], [3.156, 4.552, 23.373], [5.242, 9.308, 23.373], [7.329, 14.064, 23.373], [3.851, 11.686, 23.373], [5.938, 16.442, 23.373], [4.547, 18.82, 23.373], [5.938, 8.119, 25.428], [7.328, 5.741, 25.428], [4.547, 10.497, 25.428], [6.633, 15.253, 25.428], [3.156, 12.875, 25.428], [5.242, 17.631, 25.428], [3.851, 20.009, 25.428], [4.894, 5.741, 25.428], [6.285, 20.009, 25.428], [3.504, 8.119, 25.428], [5.59, 12.875, 25.428], [6.981, 10.497, 25.428], [4.199, 15.253, 25.428], [7.676, 17.631, 25.428]]}, "structure_relaxed_by_DFT": {"cell_angstrom": [[4.868, 0.0, 0.0], [0.0, 16.646, 0.0], [0.0, 0.0, 30.928]], "elements": ["O", "O", "O", "O", "O", "O", "Nb", "Nb", "Nb", "Nb", "Nb", "Nb", "O", "O", "O", "O", "O", "O", "O", "O", "O", "O", "O", "O", "O", "O", "O", "O", "O", "O", "Nb", "Nb", "Nb", "Nb", "Nb", "Nb", "O", "O", "O", "O", "O", "O", "O", "O", "O", "O", "O", "O", "Nb", "Nb", "Nb", "Nb", "Nb", "Nb", "O", "O", "O", "O", "O", "O", "O", "O", "O", "O", "O", "O", "O", "O", "O", "O", "O", "O", "Nb", "Nb", "Nb", "Nb", "Nb", "Nb", "O", "O", "O", "O", "O", "O", "Zn", "Zn", "Zn", "Zn", "Zn", "Zn", "Zn", "Cu", "Cu", "Cu", "Cu", "Cu", "Cu", "Cu", "Zn", "Zn", "Zn", "Zn", "Zn", "Zn", "Zn", "Cu", "Cu", "Cu", "Cu", "Cu", "Cu", "Cu", "Zn", "Zn", "Zn", "Zn", "Zn", "Zn", "Zn", "Cu", "Cu", "Cu", "Cu", "Cu", "Cu", "Cu", "Zn", "Zn", "Zn", "Zn", "Zn", "Zn", "Zn", "Cu", "Cu", "Cu", "Cu", "Cu", "Cu", "Cu"], "positions_angstrom": [[4.707, 3.456, 5.5], [4.707, 9.005, 5.5], [4.707, 14.554, 5.5], [0.163, 0.683, 5.501], [0.163, 6.231, 5.501], [0.163, 11.78, 5.501], [1.08, 4.612, 6.29], [1.08, 10.16, 6.29], [1.08, 15.709, 6.29], [3.786, 1.837, 6.291], [3.786, 7.386, 6.291], [3.786, 12.934, 6.291], [2.322, 3.198, 6.31], [2.322, 8.746, 6.31], [2.322, 14.295, 6.31], [2.548, 0.423, 6.31], [2.548, 5.971, 6.31], [2.548, 11.52, 6.31], [4.365, 1.952, 8.089], [4.365, 7.501, 8.089], [4.365, 13.049, 8.089], [0.503, 4.726, 8.088], [0.503, 10.275, 8.088], [0.503, 15.823, 8.088], [2.157, 1.088, 9.42], [2.157, 6.636, 9.42], [2.157, 12.185, 9.42], [2.711, 3.862, 9.42], [2.711, 9.411, 9.42], [2.711, 14.96, 9.42], [3.686, 2.398, 9.815], [3.686, 7.946, 9.815], [3.686, 13.495, 9.815], [1.182, 5.172, 9.814], [1.182, 10.72, 9.814], [1.182, 16.269, 9.814], [4.518, 0.518, 10.628], [4.518, 6.066, 10.628], [4.518, 11.615, 10.628], [0.35, 3.292, 10.628], [0.35, 8.84, 10.628], [0.35, 14.389, 10.628], [2.78, 2.238, 11.715], [2.776, 7.787, 11.721], [2.779, 13.338, 11.73], [2.092, 5.013, 11.715], [2.093, 10.566, 11.731], [2.09, 16.111, 11.722], [3.624, 0.372, 12.519], [3.625, 5.919, 12.52], [3.621, 11.477, 12.544], [1.245, 3.145, 12.512], [1.244, 8.696, 12.523], [1.248, 14.248, 12.534], [4.613, 4.457, 12.935], [4.61, 10.012, 12.939], [4.606, 15.554, 12.939], [0.264, 1.681, 12.935], [0.254, 7.233, 12.934], [0.264, 12.783, 12.942], [1.97, 3.549, 14.263], [1.935, 9.061, 14.299], [1.945, 14.643, 14.302], [2.92, 0.783, 14.279], [2.917, 6.3, 14.285], [2.956, 11.859, 14.338], [0.214, 5.231, 15.962], [0.202, 10.757, 15.948], [0.176, 16.317, 15.916], [4.715, 2.459, 15.93], [4.659, 7.982, 15.967], [4.766, 13.505, 15.989], [1.328, 3.71, 16.005], [1.283, 9.22, 16.04], [1.326, 14.809, 16.058], [3.585, 0.944, 16.013], [3.543, 6.449, 16.035], [3.574, 12.011, 16.093], [2.24, 2.091, 16.866], [2.185, 7.531, 16.884], [2.321, 13.248, 16.906], [2.701, 4.79, 16.867], [2.663, 10.324, 16.863], [2.646, 16.014, 16.887], [4.273, 6.864, 19.179], [5.335, 4.413, 19.172], [7.681, 9.449, 18.882], [4.759, 13.982, 19.072], [6.109, 11.581, 19.046], [3.228, 16.22, 18.88], [6.741, 18.768, 18.875], [6.682, 7.145, 18.896], [2.931, 4.67, 18.856], [5.2, 9.265, 19.242], [7.18, 13.818, 19.001], [3.765, 11.682, 19.284], [5.626, 16.363, 19.168], [4.336, 18.576, 19.187], [5.655, 7.894, 21.201], [6.95, 5.612, 21.015], [4.287, 10.339, 21.261], [6.34, 15.066, 21.12], [2.831, 12.759, 21.216], [4.901, 17.443, 21.269], [3.444, 19.907, 21.036], [4.496, 5.53, 21.277], [5.897, 19.773, 21.202], [3.194, 8.009, 21.077], [5.267, 12.711, 21.221], [6.72, 10.307, 21.127], [3.874, 15.112, 21.141], [7.325, 17.476, 20.974], [4.228, 6.956, 23.272], [5.618, 4.578, 23.272], [7.705, 9.334, 23.272], [4.923, 14.09, 23.272], [6.314, 11.712, 23.272], [3.532, 16.468, 23.272], [7.009, 18.846, 23.272], [6.662, 6.956, 23.272], [3.184, 4.578, 23.272], [5.271, 9.334, 23.272], [7.357, 14.09, 23.272], [3.88, 11.712, 23.272], [5.966, 16.468, 23.272], [4.575, 18.846, 23.272], [5.966, 8.145, 25.327], [7.357, 5.767, 25.327], [4.575, 10.523, 25.327], [6.662, 15.279, 25.327], [3.184, 12.901, 25.327], [5.271, 17.657, 25.327], [3.88, 20.035, 25.327], [4.923, 5.767, 25.327], [6.314, 20.035, 25.327], [3.532, 8.145, 25.327], [5.618, 12.901, 25.327], [7.009, 10.523, 25.327], [4.228, 15.279, 25.327], [7.705, 17.657, 25.327]]}, "run_times": ["search of a film's placings with PET-MAD (140 atoms): 115 s on 16 vCPUs (AMD EPYC).", "r²SCAN+rVV10 relaxation of a slab, 5 runs (56 to 140 atoms): 60 to 672 s each on 16 vCPUs (AMD EPYC, Intel Xeon).", "r²SCAN+rVV10 levels of a slab (140 atoms): 185 s on 16 vCPUs (Intel Xeon)."]}